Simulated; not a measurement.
{"formula": "PbCo2(HPO4)(PO4)(OH)·H2O", "space_group": "P2_1/m", "property": "dielectric response", "method": {"name": "r²SCAN+U (U = 2.3 eV on Co) finite displacements for the vibrations and the Born charges, by forces and Berry phases, and HSE06 perturbation theory for the electronic permittivity, at 0 K, in its magnetic order and averaged over that order's domains", "program": "dft", "known_error": "In our tests of this method on magnetic insulators in which HSE06 gave a value, most of them with a U, the electronic permittivity was typically 5% from the measured one (12 crystals, whose mean errors reached 10%), and the static one typically 7% (15, many measured at room temperature, whose mean errors reached 21%), but no tested crystal was molecular or hydrogen-bonded."}, "notes": ["Perturbation theory here doesn't take r²SCAN with spin, so the electronic permittivity is HSE06's, on the same structure.", "The indices and the reflectance, at normal incidence, hold well below the gap and above the vibrations, and the polarisability is by Clausius and Mossotti's relation. A single permittivity is a mean over directions, and the single index and the reflectance follow from the mean electronic permittivity. The principal indices are listed lowest first, and the birefringence is their spread.", "Tensors have x along a and y in the plane of a and b, and a Born tensor is that of the atom at its site's listed position, with a row for each direction of the field. An element's sites are numbered in the structure's order.", "The listed frequencies are harmonic, at Γ and transverse, with each degenerate set given once, and a negative one is imaginary. Stability away from Γ wasn't calculated.", "The values leave out spin–orbit coupling.", "The remaining notes are on the crystal's structure and ground state.", "In our tests on oxides, the gap in r²SCAN with a U missed measured ones by 0.5 eV on average, and was about as often too wide as too narrow.", "r²SCAN+U can choose the wrong magnetic order, or give one to a crystal that really has none."], "caution": "Some of these results are doubtful; see the notes after them.", "values": {"static_permittivity": null, "electronic_permittivity": 3.19, "ionic_permittivity": null, "refractive_index": 1.78, "principal_refractive_indices": [1.763, 1.785, 1.806], "birefringence": 0.043, "reflectance_below_the_gap": 0.079, "electronic_polarisability_Å3_per_formula_unit": 19.3, "static_permittivity_tensor": null, "electronic_permittivity_tensor": [[3.11, 0, 0.02], [0, 3.18, 0], [0.02, 0, 3.26]], "born_charges_e": [{"site": "Pb", "mean": 3.24, "tensor": [[3.03, 0, 0.02], [0, 3.31, 0], [-0.13, 0, 3.37]]}, {"site": "Co1", "mean": 2.29, "tensor": [[2.12, 0.01, 0.21], [-0.2, 2.31, -0.01], [0.14, -0.07, 2.44]]}, {"site": "Co2", "mean": 2.27, "tensor": [[2.31, -0.11, 0.08], [0.09, 2.2, 0.27], [0.08, 0.15, 2.3]]}, {"site": "H1", "mean": 0.91, "tensor": [[0.3, 0, 0.02], [0, 0.38, 0], [0.2, 0, 2.06]]}, {"site": "H2", "mean": 0.7, "tensor": [[1.29, 0, 0.46], [0, 0.36, 0], [0.32, 0, 0.47]]}, {"site": "H3", "mean": 0.59, "tensor": [[0.81, 0, -0.15], [0, 0.55, 0], [-0.13, 0, 0.41]]}, {"site": "H4", "mean": 0.44, "tensor": [[0.49, 0, 0.07], [0, 0.38, 0], [0.02, 0, 0.45]]}, {"site": "P1", "mean": 3.69, "tensor": [[3.31, 0, -0.44], [0, 3.86, 0], [-0.51, 0, 3.92]]}, {"site": "P2", "mean": 3.66, "tensor": [[3.1, 0, -0.69], [0, 3.88, 0], [0.17, 0, 4.01]]}, {"site": "O1", "mean": -1.44, "tensor": [[-1.34, 0, -0.1], [0, -1.18, 0], [-0.02, 0, -1.81]]}, {"site": "O2", "mean": -1.88, "tensor": [[-2.05, 0, 0.57], [0, -1.39, 0], [0.64, 0, -2.21]]}, {"site": "O3", "mean": -1.92, "tensor": [[-1.94, 0, -0.3], [0, -1.05, 0], [-0.5, 0, -2.77]]}, {"site": "O4", "mean": -1.49, "tensor": [[-1.97, 0, -0.3], [0, -0.94, 0], [-0.23, 0, -1.55]]}, {"site": "O5", "mean": -1.9, "tensor": [[-2.52, 0, 0.5], [0, -1.43, 0], [0.47, 0, -1.76]]}, {"site": "O6", "mean": -1.46, "tensor": [[-1.05, 0, 0.1], [0, -1.48, 0], [0.02, 0, -1.85]]}, {"site": "O7", "mean": -1.86, "tensor": [[-1.47, 0.31, -0.07], [0.35, -2.29, -0.63], [-0.06, -0.64, -1.81]]}, {"site": "O8", "mean": -1.99, "tensor": [[-1.47, 0.43, 0.03], [0.47, -2.59, -0.65], [-0.2, -0.58, -1.92]]}], "infrared_active_frequencies_cm-1": [-237, 73, 79, 85, 100, 116, 126, 132, 132, 136, 162, 183, 186, 188, 188, 201, 202, 213, 220, 235, 242, 249, 251, 278, 292, 304, 359, 409, 415, 416, 436, 439, 455, 464, 499, 529, 542, 550, 559, 573, 574, 746, 747, 854, 926, 926, 969, 981, 983, 1015, 1031, 1064, 1093, 1141, 1167, 1653, 2346, 3235, 3589, 3792], "permittivity_that_each_adds": null, "other_optical_frequencies_cm-1": [-236, 58, 62, 76, 133, 134, 148, 174, 178, 179, 197, 207, 222, 229, 241, 259, 293, 341, 356, 384, 396, 402, 410, 425, 460, 482, 514, 543, 551, 557, 560, 584, 719, 724, 854, 921, 929, 972, 983, 987, 1016, 1031, 1068, 1070, 1134, 1181, 1651, 2378, 3242, 3592, 3795], "highest_polar_longitudinal_frequency_cm-1": 3796}, "structure": {"cell": {"a": 7.45, "b": 6.302, "c": 8.927, "beta": 114.03}, "sites": [["Pb", "2e", 0.4905, 0.25, 0.2651], ["Co", "2a", 0, 0, 0], ["Co", "2c", 0, 0, 0.5], ["H", "2e", 0.0521, 0.25, 0.2849], ["H", "2e", 0.2531, 0.25, 0.4623], ["H", "2e", 0.589, 0.25, 0.8825], ["H", "2e", 0.8075, 0.25, 0.1087], ["P", "2e", 0.2741, 0.25, 0.8248], ["P", "2e", 0.7106, 0.25, 0.6614], ["O", "2e", 0.1078, 0.25, 0.4123], ["O", "2e", 0.1793, 0.25, 0.9485], ["O", "2e", 0.4961, 0.25, 0.5347], ["O", "2e", 0.5052, 0.25, 0.9424], ["O", "2e", 0.842, 0.25, 0.5634], ["O", "2e", 0.9361, 0.25, 0.1075], ["O", "4f", 0.2341, 0.0472, 0.7229], ["O", "4f", 0.2509, 0.5525, 0.2265]], "relaxed_in": "r²SCAN+U (U = 2.3 eV on Co)", "starting_structure": "a measured one from the Crystallography Open Database"}, "ground_state": {"method": "r²SCAN+U", "program": "dft", "energy_above_hull_meV_per_atom": 0, "magnetic_order": "ferrimagnetic", "kind_of_order_is_decided_in_this_method": false}, "notes_on_the_results": {"notes": ["The static permittivity is too unsure to count as a result. A vibration at Γ is imaginary, at 237i cm⁻¹, so in r²SCAN+U the crystal would distort, unless zero-point motion or heat holds it. The ions' response holds only at a minimum. Moving the atoms along the vibration at 237i cm⁻¹ would lower the space group to P2_1. From the electrons and the real vibrations alone, the static permittivity would be 9.20 along b, and from 9.79 to 11.5 in the plane of a and c, with a mean of 10.2. That leaves out a polar vibration that came out imaginary or at zero, so a real crystal's value may be far higher for a field along that vibration's dipole.", "The lowest optical vibration's kinetic energy is 57% H and 33% O, and the highest one's 94% H.", "By site, the lowest vibration's kinetic energy is 56% H3 and 27% O8.", "A proton lies in a short hydrogen bond, which harmonic vibrations describe poorly.", "The structure's symmetry forbids piezoelectricity.", "For comparison, the crystal was relaxed again and calculated wholly in PBEsol, with a U of 3.32 eV on Co. Its volume there is 1.5% smaller, and its space group is P-1. Its gap on the k-mesh is then 2.88 eV. That gives a mean electronic permittivity of 3.65 and a static one of 12.0, with the lowest vibration at 50 cm⁻¹. That relaxation, and any run in PBEsol with phonons or Berry phases, count in this record's times, but not in its values.", "The remaining notes are on the crystal's structure and ground state.", "The magnetic order is undecided, since the lowest states are too close to rank with confidence."]}, "run_times": {"this_property": ["r²SCAN+U finite-difference Γ-point phonons with their ground state (38 atoms, 30 k-points, spin-polarised): 55 min on 16 vCPUs (Intel Xeon).", "r²SCAN+U single point with Berry-phase polarisation, 115 runs (38 atoms, 36 k-points, spin-polarised): 22 s to 1.8 min each on 16 vCPUs, summing to 1.8 h.", "HSE06 single point (38 atoms, 8 k-points, spin-polarised): 10 min on 16 vCPUs (Intel Xeon).", "HSE06 DFPT permittivity and Born charges with their ground state (38 atoms, 8 k-points, further k-points of its own for the field's response, spin-polarised): 12 min on 32 vCPUs (Intel Xeon).", "PBEsol+U single point, 5 runs (38 atoms, spin-polarised): from 10 s to 36 s (both of those: 30 k-points) on 16 vCPUs, summing to 1.7 min.", "PBEsol+U search for the lowest filling of the orbitals, 2 runs (38 atoms, 8 k-points, spin-polarised, light settings): 2.9 to 3.6 min each on 4 vCPUs (Intel Xeon).", "PBEsol+U relaxation, 2 runs (38 atoms, 30 k-points, spin-polarised): 23 s (3 steps) and 1.9 min (14 steps) on 16 vCPUs (Intel Xeon).", "PBEsol+U single point with band energies, 3 runs (38 atoms, 120 k-points, spin-polarised): from 28 s (bands at 15 k-points) to 3.4 min (bands at 126 k-points) on 16 vCPUs, summing to 5.9 min.", "PBEsol+U DFPT Γ-point phonons, permittivity and Born charges with their ground state (38 atoms, 48 k-points, spin-polarised): 2.7 h on 16 vCPUs (AMD EPYC).", "Together these used 99 vCPU-hours."]}}